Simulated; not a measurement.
{"formula": "SrSnSi", "space_group": "C2/m", "property": "plasma frequency and Fermi velocity", "method": {"name": "r²SCAN", "program": "The DFT code and BoltzTraP2 26.3.1", "known_error": "In our tests on 28 metals, its plasma frequencies missed the measured ones by 13% in the median and were mostly too high, most of all in the magnets Fe and FeSn, at 1.7 and 2.6 times the measured."}, "notes": ["BoltzTraP2 interpolated the bands from 952 irreducible k-points. The sums over the Fermi surface are at 300 K, without spin–orbit coupling. The plasma frequency is Drude's, unscreened. All electrons are taken to have one mean free path λ, which isn't calculated. Correlations that make electrons heavier are left out."], "values": {"plasma_frequency_eV": 1.52, "rms_fermi_velocity_1e5_m_per_s": 4.81, "resistivity_times_mean_free_path_1e-16_ohm_m2": 106, "lowest_plasma_frequency_eV": 1.01, "highest_plasma_frequency_eV": 1.93, "resistivity_times_mean_free_path_along_best_axis_1e-16_ohm_m2": 70.4, "resistivity_times_mean_free_path_along_worst_axis_1e-16_ohm_m2": 228}, "structure": {"cell": {"a": 13.004, "b": 4.286, "c": 7.397, "beta": 124.26}, "sites": [["Sr", "4i", 0.2374, 0, 0.2525], ["Sn", "4i", 0.4592, 0, 0.1499], ["Si", "4i", 0.0567, 0, 0.4159]], "relaxed_in": "r²SCAN", "starting_structure": "a calculated one from the Alexandria database"}, "ground_state": {"method": "r²SCAN", "program": "dft", "energy_above_hull_meV_per_atom": 68, "magnetic_order": "none"}, "notes_on_the_results": {"notes": ["The plasma frequency is 1.93 eV at 3° from c, 1.49 along b and 1.01 at 3° from the normal to the bc plane, with a root mean square of 1.52. On their own k-mesh, these sums have 0.11 states per eV and atom at the Fermi level.", "The resistivity times λ is 70.4 × 10⁻¹⁶ Ω m² at 4° from c, 103 along b and 228 at 4° from the normal to the bc plane, with a harmonic mean of 106."]}, "run_times": {"this_property": ["r²SCAN single point with band energies, 5 runs (6 atoms, 288 k-points): from 6 s (bands at 320 k-points) to 9 s (bands at 952 k-points) on 16 vCPUs, summing to 39 s.", "BoltzTraP2, band interpolation and Boltzmann transport, 3 runs (6 atoms): from 4 s (3 bands, 137 irreducible k-points) to 6 s (2 bands, 952 irreducible k-points) on 4 vCPUs (AMD EPYC), summing to 14 s.", "Together these used 11 vCPU-minutes."]}}